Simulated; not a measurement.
{"formula": "Na6CoF8", "space_group": "Fm-3m", "property": "band gap", "method": {"name": "HSE06, without phonons or spin–orbit coupling", "program": "dft", "known_error": "In our tests on 44 magnetic insulators of 3d metals, HSE06 missed the measured gap, mostly an edge of absorption, by 0.7 eV on average, and was usually too wide."}, "notes": ["The least direct gap is taken within one spin.", "Excitations within a partly filled d shell can absorb light far below this gap.", "The remaining notes are on the crystal's structure and ground state.", "r²SCAN+U can choose the wrong magnetic order, or give one to a crystal that really has none."], "caution": "Some of these results are doubtful; see the notes after them.", "structure": {"cell": {"a": 9.17}, "sites": [["Na", "24d", 0, 0.25, 0.25], ["Co", "4a", 0, 0, 0], ["F", "8c", 0.25, 0.25, 0.25], ["F", "24e", 0.2232, 0, 0]], "relaxed_in": "r²SCAN+U (U = 2.3 eV on Co)", "starting_structure": "a calculated one, made by putting other elements into a structure from the Materials Project or the Crystallography Open Database and relaxing it with the learned potential PET-OMat"}, "values": {"band_gap_eV": 5.13, "gap_type": "indirect, but nearly direct", "valence_top_at": "X", "conduction_bottom_at": "Γ", "least_direct_gap_eV": 5.15, "least_direct_gap_at": "X", "sizes_of_the_largest_moments_within_atomic_spheres_μB": {"Co": 2.65}}, "ground_state": {"method": "r²SCAN+U", "program": "dft", "energy_above_hull_meV_per_atom": 5, "band_gap_eV": 3.97, "magnetic_order": "ferromagnetic", "kind_of_order_is_decided_in_this_method": false}, "notes_on_the_results": {"notes": ["Those differ slightly, which adds to the error of any difference between the runs, and can by itself fail a check.", "Both edges belong to the minority spin.", "HSE06's state is the lower of two that were found with the d or f orbitals filled differently, by 86 meV per atom.", "The remaining notes are on the crystal's structure and ground state.", "The magnetic order is undecided, since the lowest states are too close to rank with confidence."]}, "run_times": {"this_property": ["HSE06 single point with band energies (15 atoms, 3×3×3 k-mesh, bands at 3 k-points, spin-polarised): 55 s on 16 vCPUs (AMD EPYC).", "PBEsol+U single point (15 atoms, 16 k-points, spin-polarised): 7 s on 4 vCPUs (Intel Xeon).", "PBEsol+U search for the lowest filling of the orbitals (15 atoms, 16 k-points, spin-polarised, light settings): 66 s on 4 vCPUs (Intel Xeon).", "PBEsol+U single point, 5 runs (15 atoms, 16 k-points, spin-polarised): 7 to 9 s each on 4 vCPUs (Intel Xeon), summing to 41 s.", "HSE06 single point with band energies (15 atoms, 3×3×3 k-mesh, bands at 3 k-points, spin-polarised): 15 s on 16 vCPUs (AMD EPYC).", "Together these used 26 vCPU-minutes."]}}